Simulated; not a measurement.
{"formula": "Zn2As2O7", "space_group": "C2/c", "property": "point defect", "of": {"defect": "Zn vacancy", "site": ["Zn", "8f", 0.1845, 0.3136, 0.7078]}, "method": {"name": "HSE06 supercell at one k-point, with the atoms held where r²SCAN left them after a search in PBEsol, and corrected for its size", "program": "VASP 6.6.1, with our DFT code for the band gap and the permittivities, and pydefect 0.10.1 for the correction", "known_error": "This sort of defect wasn't checked systematically, but donors' levels deeper than 0.1 eV were 0.3 eV from measured ones on average, and anion vacancies' 0.5 eV; it binds localised holes less deeply than our study in r²SCAN, by up to 2 eV in the widest gaps."}, "notes": ["Only the nearest neighbours are listed, so longer bonds may be left out.", "The remaining notes are on the crystal's structure and ground state.", "The gap in r²SCAN is typically 20 to 30% too narrow, by our tests."], "caution": "Some of these results are doubtful; see the notes after them.", "structure": {"cell": {"a": 20.171, "b": 8.422, "c": 9.659, "beta": 100.04}, "sites": [["Zn", "8f", 0.0158, 0.1853, 0.0377], ["Zn", "8f", 0.164, 0.3152, 0.1651], ["Zn", "8f", 0.1845, 0.3136, 0.7078], ["As", "8f", 0.0684, 0.4832, 0.8679], ["As", "8f", 0.0984, 0.0017, 0.3135], ["As", "8f", 0.2408, 0.0186, 0.539], ["O", "4e", 0, 0.5942, 0.25], ["O", "8f", 0.0315, 0.0123, 0.8956], ["O", "8f", 0.0517, 0.3473, 0.4411], ["O", "8f", 0.0861, 0.3337, 0.984], ["O", "8f", 0.0925, 0.1597, 0.2056], ["O", "8f", 0.1159, 0.1611, 0.7331], ["O", "8f", 0.1306, 0.4986, 0.7728], ["O", "8f", 0.1603, 0.0617, 0.4535], ["O", "8f", 0.2071, 0.4916, 0.5785], ["O", "8f", 0.2372, 0.1544, 0.1243], ["O", "8f", 0.2443, 0.3263, 0.3517]], "relaxed_in": "r²SCAN", "starting_structure": "a measured one from the Crystallography Open Database"}, "values": {"host_band_gap_eV": 4.19, "stable_charges": null, "transition_levels": [{"charges": "+3/+1", "above_valence_band_eV": null, "below_conduction_band_eV": null}, {"charges": "+1/-1", "above_valence_band_eV": null, "below_conduction_band_eV": null}, {"charges": "-1/-2", "above_valence_band_eV": 1.48, "below_conduction_band_eV": 2.72}]}, "ground_state": {"method": "r²SCAN", "program": "our DFT code", "energy_above_hull_meV_per_atom": 0, "magnetic_order": "none"}, "notes_on_the_results": {"notes": ["Charges from +4 to −2 were calculated, in a supercell of 66 atoms whose images lie 8.4 Å apart. There, at one mean-value k-point, away from Γ, VASP relaxed 48 defect structures with PBEsol, and then, with r²SCAN, the best at each charge that the defect held. A relaxation stops, often at its first step in the second functional, once it is predicted to gain under 4 meV more in the first or 8 meV in the second, and that gain is counted. One that runs out of steps may have up to 50 meV left. The size correction (after Kumagai and Oba) uses a static permittivity of 8.3 to 11.3 by axis. Of three sites it is on the one that is lowest at a charge of −2, by 0.02 and 0.13 eV in PBEsol. Its other charges were started only there, and on another site its levels may differ.", "VASP then ran HSE06 on seven of the defect's structures and on the perfect cell, with the atoms held. Those are the states that were stable in r²SCAN or might become so, and the hybrid hasn't tested any other charge. The valence-band top is the perfect cell's highest level, moved by r²SCAN's step from its k-point to the true top, and the gap of 4.2 eV is HSE06's by our DFT code.", "The study in r²SCAN has these doubts. At a charge of +3, but for the move of the valence-band top to HSE06's, holes are bound hardly more deeply than in the perfect crystal, if at all, and may lie on the host. So that charge isn't counted. The closed shell at a charge of +2 came out unstable beside a stable open one, from whose structure it wasn't started. So a lower form or spin of it may have been missed, and its energy and levels aren't settled. The closed shell at a charge of 0 came out unstable beside a stable open one, from whose structure it wasn't started. So a lower form or spin of it may have been missed, and its energy and levels aren't settled. With the Fermi level at the valence-band top, As on Zn's site and a distant vacancy of As together cost 1.9 eV less, so there this vacancy may turn into such a pair. By this method a hole also traps itself in the perfect crystal, by 0.50 eV, so no more than the rest of its depth binds it to the defect. Whether a charge more positive than +2 is stable isn't known, since that turns on an energy that this method can't give. The hybrid ran only on its structures, so a level beside a charge of +3, +2 and 0 isn't settled here either.", "As the Fermi level rises through the gap, the defect's charge seems to go from +3 to +1, then −1, then −2. (+3/+1) isn't settled, and came out 0.93 eV above the valence-band top and 3.26 eV below the conduction-band bottom. It takes more than one electron at once (negative U), and there the charge +2 lies 0.84 eV higher. (+1/−1) isn't settled, and came out 1.45 eV above the valence-band top and 2.75 eV below the conduction-band bottom. It takes more than one electron at once (negative U), and there the charge 0 lies 0.13 eV higher. (−1/−2) lies 1.48 eV above the valence-band top and 2.72 eV below the conduction-band bottom.", "Counting from the valence-band top, the study from r²SCAN's energies, in the same gap, has (+3/+1) at 0.95 eV; (+1/−1) unsettled at 1.05 eV; (−1/−2) at 2.02 eV. That study's energy at a charge of −1 isn't plain r²SCAN's, whose self-interaction tends to spread a carrier. The trapped hole's energy is taken from its orbital, as calculated in the same structure without that carrier. Not all of that study's levels are settled.", "At a charge of −2, its 5 nearest O (at first 1.94 to 2.07 Å away) move by up to 0.2 Å outwards. At a charge of −1, with one unpaired electron and 80% of the atoms' spin on one O, its 5 nearest O (at first 1.94 to 2.07 Å away) move about 0.1 Å outwards. At a charge of +1, with one unpaired electron and 72% of the atoms' spin on one O, one O atom nearby moves 2.3 Å, into the empty site, and then has 1 O at 1.30 Å. At a charge of +3, with one unpaired electron and 83% of the atoms' spin on two O, one O atom nearby moves 1.9 Å, and then has 1 O at 1.22 Å, while one other O atom moves 1.9 Å.", "At a charge of +4, HSE06 leaves a force of 1.3 eV/Å, net of any in the perfect cell, on an atom of a localised state that misses being stable by 0.28 eV, so that state might gain up to some tenths of an eV by relaxing. With self-interaction taken out, the study in r²SCAN traps a hole 2.02 eV from the valence-band top, at a charge of −1. Methods can differ by half an eV or more on such a carrier, even on one structure.", "At a charge of +2 at least one starting structure didn't settle, or rearranged the whole cell, and is left out. At a charge of 0 or above, the vacancy's holes can bond the anions around it in many ways. So further starting structures brought those anions together, or moved one towards the empty site. The most promising new structures, if any, were also relaxed in r²SCAN, and count where it finds them clearly lower. A still lower one isn't ruled out.", "HSE06 often makes so wide a gap too narrow, by a few tenths of an eV or, in the widest, by over 2 eV, so levels may lie further from one edge or both than is given, and one just inside the true gap may be missed."]}, "run_times": {"this_property": ["Our DFT code, r²SCAN single point (66 atoms, 15 k-points): 12 s on 16 vCPUs (AMD EPYC).", "Our DFT code, HSE06 single point with band energies (66 atoms, 9 k-points, bands at 1 k-point): 3.9 min on 32 vCPUs (AMD EPYC).", "Our DFT code, r²SCAN single point with band energies (66 atoms, 30 k-points, bands at 4 k-points): 25 s on 16 vCPUs (AMD EPYC).", "Our DFT code, r²SCAN DFPT Γ-point phonons, permittivity and Born charges with their ground state (66 atoms, 30 k-points, further k-points of its own for the field's response): 12 min on 16 vCPUs (AMD EPYC).", "pydefect, finite-size charge corrections, 50 runs: 2 to 6 s each on 4 vCPUs, summing to 2.3 min.", "Its runs, timed or not, include those on the perfect crystal, and the semilocal search for the defect's structures."]}}